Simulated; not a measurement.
{"formula": "CaLa2NbO6", "space_group": "R-3", "property": "refractive index and optical absorption", "method": {"name": "r²SCAN by independent particles, moved to HSE06's gap, without excitons, local fields, phonons or spin–orbit coupling", "program": "dft", "known_error": "We have no test on magnets, and in our tests on 54 other crystals with direct gaps over 1.2 eV, it missed the refractive index measured below the gap by 3% on average."}, "notes": ["The onsets share the error of HSE06's gap. In our one test on a magnet of a 4d or 5d metal HSE06's gap was about 2 eV wider than the measured one, and in 44 magnetic insulators of 3d metals it missed by 0.7 eV on average.", "Coordinates of k are in the reciprocal axes of the conventional cell.", "The remaining notes are on the crystal's structure and ground state.", "r²SCAN can choose the wrong magnetic order, or give one to a crystal that really has none."], "caution": "Some of these results are doubtful; see the notes after them.", "structure": {"cell": {"a": 6, "c": 13.705}, "sites": [["Ca", "3a", 0, 0, 0], ["La", "6c", 0, 0, 0.2645], ["Nb", "3b", 0, 0, 0.5], ["O", "18f", 0.0294, 0.408, 0.2497]], "relaxed_in": "r²SCAN", "starting_structure": "a calculated one from the Alexandria database"}, "values": {"refractive_index_at_long_wavelengths": 2.21, "electronic_permittivity": 4.88, "refractive_index_at_589_nm": 2.91, "refractive_index_at_589_nm_by_polarisation": {"across c": 2.8, "along c": 3.12}, "birefringence_at_long_wavelengths": 0.141, "birefringence_at_589_nm": 0.321, "abbe_number": null, "onset_of_direct_absorption_at_1_per_μm_eV": 2.09, "onset_above_band_gap_eV": 0.33, "onset_of_direct_absorption_at_10_per_μm_eV": 2.13, "direct_absorption_at_589_nm_per_μm": 4.2, "efficiency_of_an_ideal_solar_cell_0.5_μm_thick_by_direct_absorption_percent": 10.1}, "ground_state": {"method": "r²SCAN", "program": "dft", "energy_above_hull_meV_per_atom": 74, "magnetic_order": "ferromagnetic", "kind_of_order_is_decided_in_this_method": false}, "notes_on_the_results": {"notes": ["Every transition is moved up by 1.07 eV, which makes the least direct gap 2.09 eV, as in HSE06. The band gap in HSE06 is 1.76 eV, and without a phonon or the flip of a spin nothing is absorbed between the two.", "The transition across r²SCAN's least direct gap, at a point near k = (0.4, −0.05, 1.36), is weak: its Kane energy 2|p|²/m is 0.02 eV, as a mean over polarisations (0.03 across c and 0.01 along c). No transition at that point up to 3.0 eV higher has a mean Kane energy of 1 eV. But absorption is strong just above that gap, so the transition across the least direct gap doesn't describe the edge.", "Up to 9 eV, the mean ε₂, smoothed by 0.1 eV, has 5 peaks, of which the lowest in energy and the most prominent are 2.4 at 2.2 eV, 4.1 at 3.1 eV, 0.80 at 4.2 eV and 5.6 at 7.2 eV.", "Light of 589 nm lies above the direct gap, so the index there is the real part of a complex one, which we haven't tested and which can change fast with the wavelength. The mean index doesn't rise from 656 nm to 486, where it is 2.42 and 2.25, so it has no Abbe number.", "Sunlight (AM1.5G) offers 20.7 mA/cm² above the band gap of 1.76 eV, of which a film 500 nm thick on a mirror, with no reflection at its front, absorbs 7.6 by direct transitions. With only the radiative loss of a perfect absorber with that gap, a film's efficiency would be 10.1%. That is as uncertain as the absorption near the edge.", "The shift exceeds the gap that it corrects, so the strength of the absorption near the edge is uncertain. Where that absorption is strong, the index is uncertain too, even at long wavelengths. In a magnet one shift for all transitions is crude, and those within an ion's own shell, which colour many such crystals, are missing. r²SCAN misplaces the f levels of La, so the transitions from or to them are unreliable.", "The remaining notes are on the crystal's structure and ground state.", "The magnetic order is undecided, since the lowest states are too close to rank with confidence.", "The gap depends on the order: in r²SCAN and on the same k-points, another state, with opposed spins and no net moment, has a gap that is 0.14 eV wider.", "Without a U, the gap in r²SCAN of a compound with moments on an open d shell can be several times too narrow."]}, "run_times": {"this_property": ["HSE06 single point with band energies (10 atoms, 4×4×4 k-mesh, bands at 1 k-point, spin-polarised): 21 s on 16 vCPUs (AMD EPYC).", "r²SCAN single point with independent-particle optics (10 atoms, 400 k-points, 106 bands, k·p interpolation between the k-points, spin-polarised): 16 s on 16 vCPUs (AMD EPYC).", "r²SCAN single point with independent-particle optics (10 atoms, 400 k-points, 1 k-point for the optics, 48 empty bands, spin-polarised): 26 s on 16 vCPUs (AMD EPYC).", "Together these used 17 vCPU-minutes."]}}